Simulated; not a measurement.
{"formula": "CuGaOS", "space_group": "P2_1/c", "property": "spin–orbit splittings at the band edges", "method": {"name": "r²SCAN with spin–orbit coupling", "program": "dft", "known_error": "In our tests on 11 semiconductors with no atom heavier than tellurium, r²SCAN's split-off energies were typically 5% under the measured ones (in Carrier and Wei, arXiv:cond-mat/0403409), while its gaps are usually too narrow, and its spin splittings have had only one test against measurement (Sakano et al., arXiv:1205.3005)."}, "notes": ["The bands, and so the gap, were made self-consistent with spin–orbit coupling, with no atom moved.", "The crystal has an inversion, which with time reversal keeps every level twofold, so no band's spins are split.", "The remaining notes are on the crystal's structure and ground state.", "r²SCAN puts Cu's and Ag's filled d levels too high, so such a compound's gap is typically 0.6 to 1.1 eV too narrow, and can close."], "structure": {"cell": {"a": 8.684, "b": 5.255, "c": 5.885, "beta": 86.36}, "sites": [["Cu", "4e", 0.0229, 0.2453, 0.4939], ["Ga", "4e", 0.3911, 0.0846, 0.6726], ["O", "4e", 0.468, 0.1906, 0.3785], ["S", "4e", 0.1461, 0.5138, 0.2384]], "relaxed_in": "r²SCAN", "starting_structure": "a calculated one from the Open Quantum Materials Database"}, "values": {"r²SCAN_gap_without_the_coupling_eV": 0.44, "r²SCAN_gap_with_the_coupling_eV": 0.43, "valence_top_at": "Γ", "conduction_bottom_at": "Γ", "valence_spin_splitting_meV": 0, "valence_spin_splitting_coefficient_α_eV_Å": 0, "conduction_spin_splitting_meV": 0, "conduction_spin_splitting_coefficient_α_eV_Å": 0}, "ground_state": {"method": "r²SCAN", "program": "dft", "energy_above_hull_meV_per_atom": 90, "magnetic_order": "none"}, "notes_on_the_results": {"notes": ["Without the coupling, neither edge is a threefold level that lies clear of the other bands, so no split-off energy is given."]}, "run_times": {"this_property": ["r²SCAN+SOC single point with band energies (16 atoms, 60 k-points, with a search for the band edges): 5.5 min on 16 vCPUs (AMD EPYC)."]}}